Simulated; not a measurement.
{"formula": "NH4H2PO4", "space_group": "P2_12_12_1", "property": "electric field gradients and quadrupole couplings", "method": {"name": "r²SCAN+rVV10", "program": "dft", "known_error": "In our tests on 74 crystals, 83 quadrupole couplings of various elements lay typically 10% from the measured ones, and within 25% four times in five, though small ones can be far off."}, "notes": ["The gradients are for atoms at rest. Vzz is the tensor's principal value of largest size. A coupling is the size of eQVzz/h, for the isotope's tabulated quadrupole moment Q (Stone, IAEA, INDC(NDS)-0833, 2021). A site's number counts its element's sites in the structure's order.", "Our tests had no ²H, and no ¹⁴N in a molecule. Where water or a CH₃, NH₃ or NH₄ group turns, a measured coupling is an average, and can be far smaller.", "The remaining notes are on the crystal's structure and ground state.", "A real form can lie above another if it is made at high pressure or temperature. DFT can also misrank two forms, as r²SCAN puts rutile above anatase, and hcp Co above bcc.", "In a crystal of molecules, the gap in r²SCAN+rVV10 was typically 35 to 45% narrower than by G₀W₀ in our tests."], "caution": "Some of these results are doubtful; see the notes after them.", "structure": {"cell": {"a": 6.929, "b": 7.76, "c": 8.605}, "sites": [["N", "4a", 0.1549, 0.2426, 0.1722], ["H", "4a", 0.0276, 0.2962, 0.2152], ["H", "4a", 0.0636, 0.4506, 0.8462], ["H", "4a", 0.1617, 0.2681, 0.0553], ["H", "4a", 0.1594, 0.1101, 0.1902], ["H", "4a", 0.1828, 0.6447, 0.008], ["H", "4a", 0.2292, 0.7025, 0.7278], ["P", "4a", 0.1533, 0.2286, 0.6943], ["O", "4a", 0.0295, 0.6418, 0.8661], ["O", "4a", 0.0992, 0.3233, 0.8508], ["O", "4a", 0.1826, 0.8928, 0.2237], ["O", "4a", 0.2123, 0.3817, 0.5837]], "relaxed_in": "r²SCAN+rVV10", "starting_structure": "a calculated one from the Materials Project"}, "values": {"sites": {"N": {"Vzz_1e21_V_per_m2": 0.65, "asymmetry": 0.84, "Vzz_axis": "at 31° to the line to its nearest atom, an H", "isotope": "14N", "quadrupole_coupling_size_MHz": 0.322, "highest_NQR_line_MHz": 0.309}, "H1": {"Vzz_1e21_V_per_m2": 2.37, "asymmetry": 0.01, "isotope": "2H", "quadrupole_coupling_size_MHz": 0.164, "highest_NQR_line_MHz": 0.123}, "H2": {"Vzz_1e21_V_per_m2": 2.19, "asymmetry": 0.11, "isotope": "2H", "quadrupole_coupling_size_MHz": 0.151, "highest_NQR_line_MHz": 0.118}, "H3": {"Vzz_1e21_V_per_m2": 2.95, "asymmetry": 0.01, "isotope": "2H", "quadrupole_coupling_size_MHz": 0.204, "highest_NQR_line_MHz": 0.153}, "H4": {"Vzz_1e21_V_per_m2": 2.42, "asymmetry": 0.0, "isotope": "2H", "quadrupole_coupling_size_MHz": 0.167, "highest_NQR_line_MHz": 0.126}, "H5": {"Vzz_1e21_V_per_m2": 2.82, "asymmetry": 0.11, "isotope": "2H", "quadrupole_coupling_size_MHz": 0.195, "highest_NQR_line_MHz": 0.152}, "H6": {"Vzz_1e21_V_per_m2": 2.91, "asymmetry": 0.01, "isotope": "2H", "quadrupole_coupling_size_MHz": 0.201, "highest_NQR_line_MHz": 0.151}, "P": {"Vzz_1e21_V_per_m2": -3.71, "asymmetry": 0.79}, "O1": {"Vzz_1e21_V_per_m2": 8.63, "asymmetry": 0.24, "isotope": "17O", "quadrupole_coupling_size_MHz": 5.34, "highest_NQR_line_MHz": 1.58}, "O2": {"Vzz_1e21_V_per_m2": 11.4, "asymmetry": 0.82, "isotope": "17O", "quadrupole_coupling_size_MHz": 7.06, "highest_NQR_line_MHz": 1.92}, "O3": {"Vzz_1e21_V_per_m2": 7.96, "asymmetry": 0.08, "isotope": "17O", "quadrupole_coupling_size_MHz": 4.93, "highest_NQR_line_MHz": 1.48}, "O4": {"Vzz_1e21_V_per_m2": 11.9, "asymmetry": 0.8, "isotope": "17O", "quadrupole_coupling_size_MHz": 7.37, "highest_NQR_line_MHz": 2.02}}}, "ground_state": {"method": "r²SCAN+rVV10", "program": "dft", "energy_above_hull_meV_per_atom": 15, "magnetic_order": "none"}, "notes_on_the_results": {"notes": ["By Löwdin's projections, N's p orbital along the axis of Vzz holds 1.40 electrons, and the two across it 1.43 each on average. These counts move charge from anions to cations, so they compare only between sites with like neighbours, and to about 0.03 electron. In our tests an imbalance of under 0.2 electron followed the gradient poorly.", "Where the asymmetry is near 1, Vzz's sign and axis say little.", "The remaining notes are on the crystal's structure and ground state.", "The crystal lies 15 meV per atom above another structure of this formula, one from the Materials Project in space group Fdd2."]}, "run_times": {"this_property": ["r²SCAN+rVV10 single point with electric field gradients (48 atoms, 96 k-points): 31 s on 16 vCPUs (Intel Xeon).", "r²SCAN+rVV10 single point (48 atoms, 96 k-points): 28 s on 16 vCPUs (Intel Xeon).", "Together these used 16 vCPU-minutes."]}}